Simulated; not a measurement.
{"formula": "CsAgHfCl6", "space_group": "P-31c", "property": "orbital make-up of the electronic states", "method": {"name": "r²SCAN+rVV10, with Löwdin's projections of the states", "program": "our DFT code", "known_error": "In our tests on 61 crystals, our DFT code and VASP agreed within 0.05 eV on a centre and 1 point on a share nine times in ten, but another choice of orbitals often changes a share by 10 to 60% of itself, and typically moves a centre by 0.1 eV, or by 0.3 for an early metal's d and 0.7 for a metal's p."}, "notes": ["Our DFT code projects the states on free atoms' orbitals, made orthogonal by Löwdin's method, and our own script averages over energy, so counts and shares are approximate.", "A shell's centre is the mean energy of the middle 80% of its filled states, over all its element's atoms, and its marks are the means around their 10% and 90% points. Its count includes its share of the bonds, so a formally empty shell has one too.", "Energies are from the valence-band top, and states are counted down to −12 eV, or −17 for Cs 5p, Hf 5d and Cl 3p. A shell may have gaps between its marks, so its centre is a mean and needn't be a level. Weight in a distant band can pull a mark far out, and the centre too.", "The shares of the highest filled and the lowest empty state are means over any states that are degenerate with them. Those within 0.3 eV can differ, since a flatter band nearby can outweigh that state.", "The rest of the states lies in shells that aren't named, such as most elements' outer s, or in no orbital, as between the atoms. Most metals' empty p shells aren't projected on, so their neighbours' counts and shares take in part of that weight.", "The empty d shell of Cs isn't projected on, so the other atoms' shares take in part of that weight.", "These states are calculated without spin–orbit coupling, which would split Cs 5p and Hf 5d.", "The remaining notes are on the crystal's structure and ground state.", "r²SCAN+rVV10 puts Cu's and Ag's filled d levels too high, so such a compound's gap is typically 1 to 2 eV too narrow, and can close."], "structure": {"cell": {"a": 6.801, "c": 15.08}, "sites": [["Cs", "2b", 0, 0, 0], ["Ag", "2c", "1/3", "2/3", 0.25], ["Hf", "2d", "2/3", "1/3", 0.25], ["Cl", "12i", 0.0313, 0.3831, 0.6547]], "relaxed_in": "r²SCAN+rVV10", "starting_structure": "a calculated one from the Alexandria database"}, "values": {"filled_shells": {"Cs 5p": {"electrons_per_atom": 6.0, "centre_eV": -7.03, "lower_mark_eV": -7.1, "upper_mark_eV": -6.7}, "Ag 4d": {"electrons_per_atom": 9.9, "centre_eV": -1.36, "lower_mark_eV": -3.2, "upper_mark_eV": -0.1}, "Hf 5d": {"electrons_per_atom": 2.4, "centre_eV": null, "lower_mark_eV": null, "upper_mark_eV": -2.6}, "Cl 3p": {"electrons_per_atom": 5.5, "centre_eV": -2.6, "lower_mark_eV": -3.9, "upper_mark_eV": -1.2}}, "shares_within_0.3_eV_of_the_valence_band_top_percent": {"Ag 4d": 54, "Cl 3p": 44, "Hf 5d": 1, "the rest": 2}, "shares_within_0.3_eV_of_the_conduction_band_bottom_percent": {"Hf 5d": 72, "Cl 3p": 13, "the rest": 14}, "shares_of_the_highest_filled_state_percent": {"Ag 4d": 52, "Cl 3p": 46, "Hf 5d": 1, "the rest": 1}, "shares_of_the_lowest_empty_state_percent": {"Hf 5d": 69, "Cl 3p": 9, "the rest": 22}}, "ground_state": {"method": "r²SCAN+rVV10", "program": "our DFT code", "energy_above_hull_meV_per_atom": 63, "magnetic_order": "none"}, "notes_on_the_results": {"notes": ["Part of Hf 5d lies far down, among the s bands, which pull its lower mark down to −14.7 eV, and can pull its centre too, which comes out at −4.70 eV, so neither is given as a value.", "The highest energy at which Cs 5p holds most of the states is −6.99 eV, and the next band begins 2.50 eV above that."]}, "run_times": {"this_property": ["Our DFT code, r²SCAN+rVV10 single point with density of states (18 atoms, 75 k-points, 400-point k-mesh for the density of states): 18 s on 16 vCPUs (AMD EPYC)."]}}